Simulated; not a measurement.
{"formula": "Y3Sc2", "space_group": "C2/c", "property": "electric field gradients and quadrupole couplings", "method": {"name": "r²SCAN", "program": "dft", "known_error": "In our tests on 74 crystals, none a known magnet or with a U, 83 quadrupole couplings lay typically 10% from the measured ones, but small ones can be far off, and in four salts with nearly degenerate d orbitals Fe's Mössbauer splittings were mostly 1.6 to 3 times too large."}, "notes": ["The gradients are for atoms at rest. Vzz is the tensor's principal value of largest size. A coupling is the size of eQVzz/h, for the isotope's tabulated quadrupole moment Q (Stone, IAEA, INDC(NDS)-0833, 2021). A site's number counts its element's sites in the structure's order.", "The gradients are those of the magnetic state, whose order, uneven filling of the orbitals or slight distortion can give a site a gradient or an asymmetry that the structure's symmetry forbids. Where it makes a site's atoms differ, the largest is given. An NQR line leaves out the hyperfine field of that order, which would split it.", "The remaining notes are on the crystal's structure and ground state.", "r²SCAN can give a metal moments that are too large, or that the real one lacks, and can choose the wrong order."], "caution": "Some of these results are doubtful; see the notes after them.", "structure": {"cell": {"a": 11.853, "b": 6.056, "c": 9.02, "beta": 111.55}, "sites": [["Y", "4e", 0, 0.1805, 0.25], ["Y", "8f", 0.1942, 0.1655, 0.6493], ["Sc", "8f", 0.1017, 0.336, 0.951]], "relaxed_in": "r²SCAN", "starting_structure": "a calculated one from the Alexandria database"}, "values": {"sites": {"Y1": {"Vzz_1e21_V_per_m2": 1.26, "asymmetry": 0.39}, "Y2": {"Vzz_1e21_V_per_m2": 0.98, "asymmetry": 0.46}, "Sc": {"Vzz_1e21_V_per_m2": 0.34, "asymmetry": 0.58, "Vzz_axis": "at 85° to its shortest bond (to Y)", "isotope": "45Sc", "quadrupole_coupling_size_MHz": 1.78, "highest_NQR_line_MHz": 0.368}}}, "ground_state": {"method": "r²SCAN", "program": "dft", "energy_above_hull_meV_per_atom": 39, "magnetic_order": "ferromagnetic", "kind_of_order_is_decided_in_this_method": false}, "notes_on_the_results": {"notes": ["At Y1 and Y2, a coarser mesh of k-points may change the gradient by up to a quarter, or by 0.04 × 10²¹ V/m² where it is small.", "The remaining notes are on the crystal's structure and ground state.", "The magnetic order is undecided, since the lowest states are too close to rank with confidence."]}, "run_times": {"this_property": ["r²SCAN single point with electric field gradients, 2 runs (10 atoms, spin-polarised): 1.7 min (720 k-points) and 3.2 min (1,470 k-points) on 16 vCPUs (AMD EPYC)."]}}